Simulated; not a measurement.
{"formula": "Ba3Bi2MnO9", "space_group": "P-3m1", "property": "plasma frequency and Fermi velocity", "method": {"name": "r²SCAN+U (U = 1.7 eV on Mn)", "program": "The DFT code and BoltzTraP2 26.3.1", "known_error": "In our tests on 28 metals, its plasma frequencies missed the measured ones by 13% in the median and were mostly too high, most of all in the magnets Fe and FeSn, at 1.7 and 2.6 times the measured."}, "notes": ["BoltzTraP2 interpolated the bands from 418 irreducible k-points. The sums over the Fermi surface are at 300 K, without spin–orbit coupling, averaged over magnetic domains. The plasma frequency is Drude's, unscreened. All electrons are taken to have one mean free path λ, which isn't calculated. Correlations that make electrons heavier are left out.", "These figures depend on the U, and this method can leave a real Mott insulator metallic.", "These are the figures of the magnetic order that is given, and can change much with that order.", "The remaining notes are on the crystal's structure and ground state.", "A non-collinear magnetic order, of which none was calculated, may be lower.", "r²SCAN+U can choose the wrong magnetic order, or give one to a crystal that really has none."], "caution": "The crystal's structure or ground state is in some doubt; see the notes after the results.", "structure": {"cell": {"a": 5.937, "c": 7.298}, "sites": [["Ba", "1a", 0, 0, 0], ["Ba", "2d", "1/3", "2/3", 0.3387], ["Bi", "2d", "1/3", "2/3", 0.8199], ["Mn", "1b", 0, 0, 0.5], ["O", "3e", 0.5, 0, 0], ["O", "6i", 0.1584, 0.8416, 0.6577]], "relaxed_in": "r²SCAN+U (U = 1.7 eV on Mn)", "starting_structure": "a calculated one from the Open Quantum Materials Database"}, "values": {"plasma_frequency_eV": 1.59, "rms_fermi_velocity_1e5_m_per_s": 4.33, "resistivity_times_mean_free_path_1e-16_ohm_m2": 94.0, "lowest_plasma_frequency_eV": 1.56, "highest_plasma_frequency_eV": 1.6, "resistivity_times_mean_free_path_along_best_axis_1e-16_ohm_m2": 87.9, "resistivity_times_mean_free_path_along_worst_axis_1e-16_ohm_m2": 97.4}, "ground_state": {"method": "r²SCAN+U", "program": "dft", "energy_above_hull_meV_per_atom": 41, "magnetic_order": "antiferromagnetic"}, "notes_on_the_results": {"notes": ["The plasma frequency is 1.60 eV in the ab plane and 1.56 along c, with a root mean square of 1.59. On their own k-mesh, these sums have 0.076 states per eV and atom at the Fermi level.", "The resistivity times λ is 97.4 × 10⁻¹⁶ Ω m² in the ab plane and 87.9 along c, with a harmonic mean of 94.0.", "The remaining notes are on the crystal's structure and ground state.", "In its magnetic order, a distortion strains the crystal by up to 0.3% and shifts atoms by up to 0.03 Å, which is averaged out in the structure that is given.", "The crystal comes out as a metal with its U, which suits insulators: a U favours moments, and an order of charges or orbitals that would open a gap can be missed."]}, "run_times": {"this_property": ["r²SCAN+U single point with band energies, 6 runs (30 atoms, 225 k-points, spin-polarised): from 70 s (bands at 57 k-points) to 3.1 min (bands at 320 k-points) on 16 vCPUs (AMD EPYC), summing to 13 min.", "BoltzTraP2, band interpolation and Boltzmann transport, 3 runs (30 atoms, 6 bands): from 4 s (57 irreducible k-points) to 5 s (152 irreducible k-points) on 4 vCPUs (AMD EPYC), summing to 13 s.", "Together these used 3.4 vCPU-hours."]}}